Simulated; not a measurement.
{"formula": "Co2(SeO3)Cl2", "space_group": "P2_1/m", "property": "Bader charges", "method": {"name": "r²SCAN+U+rVV10 (U = 2.3 eV on Co), with Bader's analysis of the density", "program": "our DFT code", "known_error": "In our tests on over 100 crystals, our DFT code's and VASP's mean charges of an element differed by 0.01 e in the median, and by about 0.3 e at most, in perchlorates, where our DFT code's match a calculation with all the electrons."}, "notes": ["Sites are numbered by element in the order of the structure's list, and are given only where an element's atoms differ by 0.05 e or more.", "A Bader charge is not an oxidation state: in a salt it's usually smaller, and in an alloy it also counts how the atoms share the space.", "Our own script averages the atoms' charges, and gives any maximum of the density on a bond between two like atoms of a non-metal or metalloid to those atoms.", "The remaining notes are on the crystal's structure and ground state.", "In our tests on oxides, the gap in r²SCAN with a U missed measured ones by 0.5 eV on average, and was about as often too wide as too narrow.", "r²SCAN+U+rVV10 can choose the wrong magnetic order, or give one to a crystal that really has none."], "structure": {"cell": {"a": 4.98, "b": 6.501, "c": 8.134, "beta": 105.59}, "sites": [["Co", "2a", 0, 0, 0], ["Co", "2e", 0.251, 0.25, 0.768], ["Se", "2e", 0.5877, 0.25, 0.2307], ["Cl", "2e", 0.1684, 0.25, 0.4822], ["Cl", "2e", 0.759, 0.25, 0.7849], ["O", "2e", 0.2645, 0.25, 0.0715], ["O", "4f", 0.2599, 0.5476, 0.8436]], "relaxed_in": "r²SCAN+U+rVV10 (U = 2.3 eV on Co)", "starting_structure": "a calculated one from the Open Quantum Materials Database"}, "values": {"mean_charges_e": {"Co": 1.37, "Se": 2.11, "Cl": -0.66, "O": -1.18}, "charges_of_unlike_sites_e": {"Co1": 1.4, "Co2": 1.34}, "mean_basin_volumes_Å3": {"Co": 9.8, "Se": 15.3, "Cl": 27.4, "O": 12.3}}, "ground_state": {"method": "r²SCAN+U+rVV10", "program": "our DFT code", "energy_above_hull_meV_per_atom": 31, "magnetic_order": "antiferromagnetic"}, "run_times": {"this_property": ["Our DFT code, r²SCAN+U+rVV10 single point with Bader charges (32 atoms, 84 k-points, spin-polarised): 2.0 min on 16 vCPUs (AMD EPYC)."]}}